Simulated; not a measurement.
{"material": "perovskite SrHfO₃ with 1 In for Hf and 1 interstitial H in 8 formula units, in the lowest arrangement found, stress-free", "wanted": "its permittivity, soft modes and gap, as a capacitor's dielectric", "series": ["perovskite SrMO₃ with 1 In for M and 1 interstitial H in 8 formula units, in the lowest arrangement found, stress-free: M changes", "perovskite SrHfO₃ with 1 M for Hf and 1 interstitial H in 8 formula units, in the lowest arrangement found, stress-free: M changes", "perovskite SrHfO₃ with 1 In for Hf in 8 formula units, made neutral, in the lowest arrangement found, stress-free: what makes it neutral changes", "perovskite AHfO₃ with 1 In for Hf and 1 interstitial H in 8 formula units, in the lowest arrangement found, stress-free: A changes"], "method": "Plane-wave PAW DFT in VASP 6.6.1 (a patched build, r10), at 0 K and without spin, in a neutral periodic cell, Sr₈Hf₇InHO₂₄. It has a cutoff of 600 eV, mostly the GW potentials, a correction for Pulay stress, and 8 k-points, moved a quarter of a step off Γ. The learned potential PET-MAD relaxed all 4 distinct arrangements of the added and missing atoms. It then searched for distortions from 37 shaken starts, and PBEsol relaxed its lowest 3 minima and went on from the lowest. Each functional relaxed the atoms and the lattice itself, and went on downhill wherever a vibration at Γ was unstable, alone or with a strain, whose stiffness was taken from the learned potential. So only distortions with this cell's period were tried. Force constants are by central differences: along all 120 directions in PBEsol, and along the soft and polar ones (26 in r²SCAN+rVV10 and 25 in the LDA) in the others, with PBEsol's between the rest. Optical permittivities and Born charges are by perturbation theory, which VASP doesn't have for meta-GGAs. So each permittivity that is labelled r²SCAN+rVV10 has that functional's structure and forces, but PBEsol's optical part and Born charges on that structure. For fields of 1 MV/cm, the atoms are relaxed at fixed strain under the field's forces on their zero-field Born charges, with the symmetry that the field leaves. Gaps are on a finer mesh through Γ. A hybrid's is for the r²SCAN+rVV10 structure, as PBEsol's gap there plus the hybrid's change from it on a coarse mesh. The dielectric-dependent hybrid is PBE0 with its share of exact exchange set to 1 over PBEsol's mean optical permittivity there.", "definitions": "Permittivities are relative and at fixed strain, for one domain with classical ions at 0 K, and have no part from moving walls, hopping defects or carriers. a, b and c are the conventional axes of the ideal perovskite structure, as this cell deforms them. Where it shears them, values along a, b and c are along the three perpendicular directions that lie nearest to them. A mean is a third of the trace. A numerical range is for every force constant being 0.1 eV/Å² stiffer or softer, and a permittivity is given as over a value where a direction that carries a dipole is too flat to resolve. The permittivity between two fields is the change in electric displacement over the change in field, each applied to the relaxed cell. An axis's soft mode is the lowest transverse vibration that gives at least a tenth of the ions' permittivity along it, or else the one that gives most. Where several give about a tenth, a slight change in the forces can change which that is. A negative frequency is an imaginary one. A polar distortion is one that allows a polarisation which the ions on their ideal sites wouldn't, and may be only a dopant's off-centring. Shifts are from the nearest ideal sites, less the anions' mean shift. Their polarisation has no part from the electrons, and includes that of the atoms that move around a dopant or vacancy, which isn't ferroelectricity. Space groups hold within 0.012 Å, and coordinations are Hoppe's effective ones. A cell's framework is the bonds of the cations on Hf's sites, up to 1.3 times each one's mean length. The cell counts as its phase while it keeps most of the ideal framework's bonds, gains few others, and keeps roughly its shape, so it may be tilted, distorted, or rebuilt around a dopant.", "known_errors": ["Against measurements, where the first method is judged by marks that were set beforehand. In these checks alone, a cell with any polar distortion counts as having a 1/ε of 0, since none of the measured crystals is ferroelectric.", "1/ε of zirconates, hafnates, scandates and like perovskites at room temperature, in r²SCAN+rVV10, PBEsol and the LDA: 22 values are off by a mean 10%, 13% and 11%, or with signs −2.5%, −8% and −2.3% (mark 20%). That passes.", "1/ε between undoped oxides or their axes, in r²SCAN+rVV10, PBEsol and the LDA: 20 changes are off by 23%, 24% and 26% of their mean size (mark 50%); the sign is right in 20, 20 and 20 of 20 (mark 80%). That passes. Scored again afterwards, with each polar cell's own permittivity: 20 changes are off by 24%, 26% and 26% of their mean size; the sign is right in 20, 19 and 20 of 20.", "1/ε with doping or alloying, in rutile, perovskites and MgO, where Al in rutile has only a sign, in r²SCAN+rVV10, PBEsol and the LDA: 7 changes are off by 132%, 122% and 136% of their mean size (mark 50%); the sign is right in 8, 5 and 7 of 10 (mark 80%). That misses. Scored again afterwards, with each polar cell's own permittivity: 7 changes are off by 62%, 72% and 63% of their mean size; the sign is right in 8, 6 and 7 of 10.", "The permittivity in a field has no check against measurements for such oxides.", "Undoped oxides' soft modes at room temperature, in r²SCAN+rVV10, PBEsol and the LDA: 11 values are off by a mean 17%, 27% and 15%, or with signs −14%, −27% and −9% (mark 15%). That misses.", "Undoped oxides' lattice constants at room temperature, in r²SCAN+rVV10, PBEsol and the LDA: 12 values are off by a mean 0.2%, 0.3% and 1.2%, or with signs −0.2%, −0.3% and −1.2% (mark 0.5%). That passes.", "Undoped oxides' optical permittivity, which for the first method is PBEsol's on its structure, in r²SCAN+rVV10, PBEsol and the LDA: 7 values are off by a mean 15%, 16% and 15%, or with signs 15%, 16% and 15% (mark 10%). That misses.", "Undoped oxides' gaps, mostly optical ones, in HSE06, the dielectric-dependent hybrid, r²SCAN+rVV10, PBEsol and the LDA: 18 values are off by a mean 8%, 6%, 29%, 42% and 40%, or with signs −2.6%, 3.0%, −29%, −42% and −40% (mark 10%); 11 changes are off by 38%, 20%, 38%, 48% and 43% of their mean size (mark 50%); the sign is right in 10, 11, 10, 9 and 10 of 11 (mark 80%). That passes.", "A ferroelectric cell's permittivity is that of one frozen domain. So a dopant or strain that makes it more polar can lower it here, and yet raise it at room temperature, by bringing the Curie point nearer. No such permittivity has a check against measurements.", "A finer k-mesh moved a soft mode's force constant by up to 0.1 eV/Å² in rutile, anatase and SrTiO₃, which is about 3% of a permittivity of 100, and 30% of one of 1,000. Equivalent axes can differ by as much. Four cases were repeated whole on finer meshes, which moved their gaps by under 1%.", "In the first 63 repeats in Quantum ESPRESSO, with other potentials, PBEsol's 1/ε differed by a median 3%. Soft crystals differed more: KTaO₃'s permittivity was about 330 here and 2,500 there, and BaO's 109 and 75.", "A doped cell is one arrangement, and not an average over them. So the arrangement, and the cell's shape, can decide the sign of a change, and of a trend with the share.", "The learned potential slightly favours polar forms. Of the first 135 cells that were searched again from another seed, two ended lower, by 1 and 4 meV per formula unit. "], "static_permittivity_along_a_b_c": {"r²SCAN+rVV10": [28.5, 24.2, 23.1], "PBEsol": [31.9, 25.9, 24.6], "LDA": [29.5, 24.2, 22.8]}, "mean_static_permittivity": {"r²SCAN+rVV10": 25.3, "PBEsol": 27.5, "LDA": 25.5}, "principal_static_permittivities": {"r²SCAN+rVV10": [21.9, 25.3, 28.5], "PBEsol": [23.6, 26.9, 32.0], "LDA": [22.1, 24.7, 29.6]}, "optical_permittivity_along_a_b_c": {"PBEsol on the r²SCAN+rVV10 structure": [4.33, 4.38, 4.38], "PBEsol": [4.33, 4.38, 4.39], "LDA": [4.35, 4.4, 4.41]}, "along a (the most polarisable axis in PBEsol)": {"static_permittivity's_numerical_range": {"r²SCAN+rVV10": [27.7, 29.4], "PBEsol": [30.9, 33.1], "LDA": [28.6, 30.5]}, "permittivity_between_fields_of_±1_MV_per_cm": {"r²SCAN+rVV10": 28.3, "PBEsol": 31.9, "LDA": 29.5}, "polarisation_gained_in_each_field_uC_per_cm2": {"r²SCAN+rVV10": [2.41, 2.42], "PBEsol": [2.74, 2.74], "LDA": [2.52, 2.51]}, "energy_stored_in_each_field_J_per_cm3": {"r²SCAN+rVV10": [1.2, 1.2], "PBEsol": [1.37, 1.37], "LDA": [1.26, 1.25]}}, "soft_mode_along_a_b_c_per_cm": {"r²SCAN+rVV10": [197, 208, 244], "PBEsol": [186, 200, 230], "LDA": [190, 206, 236]}, "its_share_of_the_ions'_permittivity": {"r²SCAN+rVV10": [0.37, 0.18, 0.12], "PBEsol": [0.23, 0.18, 0.12], "LDA": [0.27, 0.12, 0.12]}, "the_cell's_lowest_and_highest_optical_vibration_per_cm": {"PBEsol": [67, 3169]}, "gap_eV": {"r²SCAN+rVV10": 4.54, "PBEsol": 4.01, "LDA": 3.96, "HSE06": 5.59, "dielectric-dependent hybrid": 6.15}, "dielectric-dependent_hybrid's_share_of_exact_exchange": 0.229, "space_group": {"r²SCAN+rVV10": "P1, with a polar distortion", "PBEsol": "P1, with a polar distortion", "LDA": "P1, with a polar distortion"}, "a_b_c_A": {"r²SCAN+rVV10": [4.101, 4.089, 4.074], "PBEsol": [4.096, 4.086, 4.07], "LDA": [4.058, 4.051, 4.035]}, "angles_deg": {"r²SCAN+rVV10": [89.5, 90.3, 90.1], "PBEsol": [89.3, 90.4, 90.1], "LDA": [89.2, 90.4, 90.1]}, "volume_per_formula_unit_A3": {"r²SCAN+rVV10": 68.32, "PBEsol": 68.13, "LDA": 66.34}, "mean_polar_shift_of_Hf_along_a_b_c_A": {"r²SCAN+rVV10": [0.018, 0.003, 0.008], "PBEsol": [0.017, 0.004, 0.009], "LDA": [0.015, 0.004, 0.01]}, "polarisation_of_the_ions'_shifts_by_formal_charges_uC_per_cm2": {"r²SCAN+rVV10": 1.9, "PBEsol": 2.1, "LDA": 2.3}, "mean_angle_at_the_anions_that_join_octahedra_deg": {"r²SCAN+rVV10": 156.3, "PBEsol": 155.2, "LDA": 154.5}, "what_explains_them_in_r²SCAN+rVV10": {"by_element": {"Sr": {"mean_bond_A": 2.674, "shortest_bond_A": 2.446, "coordination": 7.9, "largest_shift_A": 0.29, "mean_PBEsol_born_charge_along_a_b_c_e": [2.48, 2.51, 2.52]}, "Hf": {"mean_bond_A": 2.08, "shortest_bond_A": 1.957, "coordination": 6.0, "largest_shift_A": 0.12, "mean_PBEsol_born_charge_along_a_b_c_e": [5.55, 5.64, 5.62]}, "In": {"mean_bond_A": 2.137, "shortest_bond_A": 2.068, "coordination": 5.9, "largest_shift_A": 0.14, "mean_PBEsol_born_charge_along_a_b_c_e": [3.36, 3.68, 3.62]}, "O": {"largest_shift_A": 0.6, "mean_PBEsol_born_charge_along_a_b_c_e": [-2.62, -2.65, -2.66]}, "H": {"mean_bond_A": 0.979, "shortest_bond_A": 0.979, "coordination": 1.0, "largest_shift_A": 0.5, "mean_PBEsol_born_charge_along_a_b_c_e": [0.78, 0.31, 0.77]}}, "framework's_bonds": {"ideal": 48, "lost": 0, "new": 0}, "valence_edge": {"over_the_mean_potential_at_the_oxygen_cores_eV": 121.86, "elements'_shares": {"O": 0.87, "In": 0.08}}, "conduction_edge": {"over_the_mean_potential_at_the_oxygen_cores_eV": 126.4, "elements'_shares": {"Hf": 0.85, "Sr": 0.09, "O": 0.06}}}, "changes": {"from": "perovskite SrHfO₃, stress-free", "1000 over the mean static permittivity": {"r²SCAN+rVV10": 3.2, "PBEsol": 3.1, "LDA": 3.2, "methods_agree_on_the_sign": "yes"}, "the permittivity between fields of ±1 MV/cm along the most polarisable axis": {"r²SCAN+rVV10": 0.2, "PBEsol": 0.5, "LDA": 0.3, "methods_agree_on_the_sign": "too close to tell"}, "the gap, in eV": {"r²SCAN+rVV10": -0.24, "PBEsol": -0.17, "LDA": -0.18, "HSE06": -0.27, "dielectric-dependent hybrid": -0.24, "methods_agree_on_the_sign": "yes"}}, "r²SCAN+rVV10_structure": {"cell_A": [[8.203, -0.006, -0.02], [-0.006, 8.178, 0.037], [-0.02, 0.037, 8.148]], "fractional_positions": {"Sr": "0.0032 0.0176 0.0150; 0.0051 0.0079 0.5189; 0.0013 0.5122 0.0182; 0.0029 0.5263 0.5047; 0.4970 0.9821 0.9913; 0.5012 0.9780 0.4725; 0.4960 0.4917 0.9772; 0.4974 0.4881 0.4874", "Hf": "0.2523 0.2506 0.2536; 0.2505 0.7496 0.2483; 0.2502 0.7525 0.7499; 0.7489 0.2504 0.2520; 0.7645 0.2542 0.7477; 0.7508 0.7495 0.2473; 0.7506 0.7523 0.7494", "In": "0.2338 0.2552 0.7527", "O": "0.2061 0.2860 0.0078; 0.9998 0.2110 0.2849; 0.2842 0.9997 0.2172; 0.3093 0.2167 0.5003; 0.9924 0.2855 0.6846; 0.2058 0.9970 0.7858; 0.2866 0.7180 0.0007; 0.0006 0.7733 0.2093; 0.2184 0.5008 0.2867; 0.2174 0.7846 0.4982; 0.9994 0.7055 0.7737; 0.2938 0.5071 0.7181; 0.7886 0.2812 0.9977; 0.5012 0.2894 0.2117; 0.7162 0.0001 0.2167; 0.6975 0.2195 0.5011; 0.5035 0.2164 0.7853; 0.7929 0.0025 0.7799; 0.7136 0.7190 0.9988; 0.5010 0.7249 0.2868; 0.7853 0.4999 0.2813; 0.7849 0.7827 0.4983; 0.5013 0.7986 0.7248; 0.7084 0.5011 0.7200", "H": "0.4862 0.2111 0.6665"}}, "run_times": ["a search with the learned potential PET-MAD (41 atoms): 254 s on 16 vCPUs (AMD EPYC).", "PBEsol relaxation in VASP, 4 runs (41 atoms): 373 to 775 s each on 32 vCPUs (AMD EPYC, Intel Xeon).", "PBEsol forces on displaced atoms in VASP, 15 runs (41 atoms): 1,461 to 2,669 s each on 32 vCPUs (AMD EPYC).", "r²SCAN+rVV10 relaxation in VASP, 2 runs (41 atoms): 647 to 1,285 s each on 32 vCPUs (AMD EPYC).", "PBEsol permittivity and Born charges by perturbation theory in VASP, 2 runs (41 atoms): 2,569 to 4,174 s each on 32 vCPUs (AMD EPYC, Intel Xeon).", "r²SCAN+rVV10 forces on displaced atoms in VASP, 12 runs (41 atoms): 822 to 1,510 s each on 32 vCPUs (AMD EPYC, Intel Xeon).", "r²SCAN+rVV10 relaxation under constant forces in VASP, 2 runs (41 atoms): 1,051 to 1,574 s each on 32 vCPUs (AMD EPYC).", "r²SCAN+rVV10 levels on a fine mesh in VASP (41 atoms): 1,042 s on 32 vCPUs (AMD EPYC).", "PBEsol relaxation under constant forces in VASP, 2 runs (41 atoms): 292 to 532 s each on 32 vCPUs (AMD EPYC).", "PBEsol levels on a fine mesh in VASP, 2 runs (41 atoms): 598 to 703 s each on 32 vCPUs (AMD EPYC).", "LDA relaxation in VASP (41 atoms): 360 s on 32 vCPUs (AMD EPYC).", "LDA forces on displaced atoms in VASP, 7 runs (41 atoms): 280 to 1,297 s each on 32 vCPUs (AMD EPYC).", "LDA permittivity and Born charges by perturbation theory in VASP (41 atoms): 2,028 s on 32 vCPUs (AMD EPYC).", "LDA relaxation under constant forces in VASP, 2 runs (41 atoms): 373 to 473 s each on 32 vCPUs (AMD EPYC, Intel Xeon).", "LDA levels on a fine mesh in VASP (41 atoms): 431 s on 32 vCPUs (Intel Xeon).", "HSE06 single point in VASP (41 atoms): 1,478 s on 32 vCPUs (AMD EPYC).", "dielectric-dependent hybrid single point in VASP (41 atoms): 1,427 s on 32 vCPUs (AMD EPYC)."]}